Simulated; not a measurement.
{"series": "A metal's adatom takes a ligand from the terrace and desorbs (the metal and its face: Ir on Ir(111); the element that it takes: O; the atoms of that element that it already has: 2; its other ligands, which are O atoms: 0)", "what_changes": "the atoms of that element on the cell's terrace", "about": "These values are gathered from the members' own records, and the series may have further members that aren't given here. A pair of members is compared in the methods that have both. The methods disagree on it if two put it in opposite orders, each by more than any stated margin, and it's otherwise too close to tell if one is within that margin. Signs are counted likewise. A percentage is null where the mean size is within the margin. Agreement between methods doesn't show that they're right.", "quantities": [{"quantity": "the barrier to the ligand's uptake, from the lowest earlier minimum, in eV", "methods_and_checks": ["Plane-wave PAW DFT on slabs in the DFT code, with no zero-point terms. A learned potential proposed the structures, r²SCAN+rVV10 converged them, and any other method is a single point on those. This sort of step hasn't been checked against measurements. In a related check of 14 measured bonds of H, O, Cl and I atoms to metals, r²SCAN+rVV10 overbound by a mean 12% (28% in the four with a halogen), where RPBE erred by 5%. RPBE has no dispersion term, so can put a state that dispersion binds, as it does a large adsorbed molecule, far too high. The methods' agreement is therefore also counted without it. Each member's path starts from just one arrangement. So a difference of several tenths of an eV, or as much as a barrier itself, may only reflect the side from which the ligand comes, or a missed path."], "members": [{"member": "1", "note": "Its own record lists a doubt. The barrier counts from before a move of 2.8 Å to the path's start, whose own saddle wasn't located. Its path ends 0.20 eV above the lowest adsorbed product found. ", "r²SCAN+rVV10": 1.09, "rev-vdW-DF2": 1.01, "RPBE": 1.04}, {"member": "4", "note": "Its own record lists a doubt. Its path ends 0.43 eV above the lowest adsorbed product found.", "r²SCAN+rVV10": 0.99, "rev-vdW-DF2": 0.88, "RPBE": 0.89}, {"member": "9", "note": "Its own record lists a doubt. It counts from a form of the surface 0.16 eV below the prepared one. The barrier counts from before a move of 1.5 Å to the path's start, whose own saddle wasn't located. Its path ends 0.31 eV above the lowest adsorbed product found. ", "r²SCAN+rVV10": 0.98, "rev-vdW-DF2": 0.83, "RPBE": 0.81}], "agreement": {"margin": 0.03, "all methods but RPBE": {"on_each_member's_sign": {"agree": 3, "disagree": 0}, "on_each_pair's_order": {"agree": 2, "disagree": 0, "too_close_to_tell": 1}}, "all methods": {"on_each_member's_sign": {"agree": 3, "disagree": 0}, "on_each_pair's_order": {"agree": 2, "disagree": 0, "too_close_to_tell": 1}}, "rev-vdW-DF2 against r²SCAN+rVV10": {"on_each_member's_sign": {"agree": 3, "disagree": 0}, "on_each_pair's_order": {"agree": 2, "disagree": 0, "too_close_to_tell": 1}, "mean_difference": -0.113, "mean_absolute_difference_as_percent_of_the_mean_size": 11.1, "mean_absolute_difference_in_changes_between_members_as_percent_of_their_mean_size": 63.6}, "RPBE against r²SCAN+rVV10": {"on_each_member's_sign": {"agree": 3, "disagree": 0}, "on_each_pair's_order": {"agree": 2, "disagree": 0, "too_close_to_tell": 1}, "mean_difference": -0.107, "mean_absolute_difference_as_percent_of_the_mean_size": 10.5, "mean_absolute_difference_in_changes_between_members_as_percent_of_their_mean_size": 109.1}}}, {"quantity": "the reaction energy of the ligand's uptake, to the lowest adsorbed product found, in eV", "methods_and_checks": ["Plane-wave PAW DFT on slabs in the DFT code, with no zero-point terms. A learned potential proposed the structures, r²SCAN+rVV10 converged them, and any other method is a single point on those. This sort of step hasn't been checked against measurements. In a related check of 14 measured bonds of H, O, Cl and I atoms to metals, r²SCAN+rVV10 overbound by a mean 12% (28% in the four with a halogen), where RPBE erred by 5%. RPBE has no dispersion term, so can put a state that dispersion binds, as it does a large adsorbed molecule, far too high. The methods' agreement is therefore also counted without it."], "members": [{"member": "1", "note": "Its own record lists a doubt.", "r²SCAN+rVV10": 0.77, "rev-vdW-DF2": 0.69, "RPBE": 0.59}, {"member": "4", "note": "Its own record lists a doubt.", "r²SCAN+rVV10": 0.56, "rev-vdW-DF2": 0.46, "RPBE": 0.34}, {"member": "9", "note": "Its own record lists a doubt. It counts from a form of the surface 0.16 eV below the prepared one.", "r²SCAN+rVV10": -0.28, "rev-vdW-DF2": -0.41, "RPBE": -0.57}], "agreement": {"margin": 0.03, "all methods but RPBE": {"on_each_member's_sign": {"agree": 3, "disagree": 0}, "on_each_pair's_order": {"agree": 3, "disagree": 0}}, "all methods": {"on_each_member's_sign": {"agree": 3, "disagree": 0}, "on_each_pair's_order": {"agree": 3, "disagree": 0}}, "rev-vdW-DF2 against r²SCAN+rVV10": {"on_each_member's_sign": {"agree": 3, "disagree": 0}, "on_each_pair's_order": {"agree": 3, "disagree": 0}, "mean_difference": -0.103, "mean_absolute_difference_as_percent_of_the_mean_size": 19.3, "mean_absolute_difference_in_changes_between_members_as_percent_of_their_mean_size": 4.8}, "RPBE against r²SCAN+rVV10": {"on_each_member's_sign": {"agree": 3, "disagree": 0}, "on_each_pair's_order": {"agree": 3, "disagree": 0}, "mean_difference": -0.23, "mean_absolute_difference_as_percent_of_the_mean_size": 42.9, "mean_absolute_difference_in_changes_between_members_as_percent_of_their_mean_size": 10.5}}}, {"quantity": "the desorption energy of the lowest adsorbed product found, in eV", "methods_and_checks": ["Plane-wave PAW DFT on slabs in the DFT code, with no zero-point terms. A learned potential proposed the structures, r²SCAN+rVV10 converged them, and any other method is a single point on those. This sort of step hasn't been checked against measurements. In a related check of 14 measured bonds of H, O, Cl and I atoms to metals, r²SCAN+rVV10 overbound by a mean 12% (28% in the four with a halogen), where RPBE erred by 5%. RPBE has no dispersion term, so can put a state that dispersion binds, as it does a large adsorbed molecule, far too high. The methods' agreement is therefore also counted without it."], "members": [{"member": "1", "note": "Its own record lists a doubt.", "r²SCAN+rVV10": 3.39, "rev-vdW-DF2": 2.98, "RPBE": 1.74}, {"member": "4", "note": "Its own record lists a doubt.", "r²SCAN+rVV10": 3.32, "rev-vdW-DF2": 2.9, "RPBE": 1.58}, {"member": "9", "note": "Its own record lists a doubt.", "r²SCAN+rVV10": 2.49, "rev-vdW-DF2": 2.01, "RPBE": 0.63}], "agreement": {"margin": 0.03, "all methods but RPBE": {"on_each_member's_sign": {"agree": 3, "disagree": 0}, "on_each_pair's_order": {"agree": 3, "disagree": 0}}, "all methods": {"on_each_member's_sign": {"agree": 3, "disagree": 0}, "on_each_pair's_order": {"agree": 3, "disagree": 0}}, "rev-vdW-DF2 against r²SCAN+rVV10": {"on_each_member's_sign": {"agree": 3, "disagree": 0}, "on_each_pair's_order": {"agree": 3, "disagree": 0}, "mean_difference": -0.437, "mean_absolute_difference_as_percent_of_the_mean_size": 14.2, "mean_absolute_difference_in_changes_between_members_as_percent_of_their_mean_size": 7.8}, "RPBE against r²SCAN+rVV10": {"on_each_member's_sign": {"agree": 3, "disagree": 0}, "on_each_pair's_order": {"agree": 3, "disagree": 0}, "mean_difference": -1.75, "mean_absolute_difference_as_percent_of_the_mean_size": 57.1, "mean_absolute_difference_in_changes_between_members_as_percent_of_their_mean_size": 23.3}}}, {"quantity": "the reaction energy, to the product in the gas, in eV", "methods_and_checks": ["Plane-wave PAW DFT on slabs in the DFT code, with no zero-point terms. A learned potential proposed the structures, r²SCAN+rVV10 converged them, and any other method is a single point on those. This sort of step hasn't been checked against measurements. In a related check of 14 measured bonds of H, O, Cl and I atoms to metals, r²SCAN+rVV10 overbound by a mean 12% (28% in the four with a halogen), where RPBE erred by 5%. RPBE has no dispersion term, so can put a state that dispersion binds, as it does a large adsorbed molecule, far too high. The methods' agreement is therefore also counted without it."], "members": [{"member": "1", "note": "Its own record lists a doubt.", "r²SCAN+rVV10": 4.15, "rev-vdW-DF2": 3.66, "RPBE": 2.33}, {"member": "4", "note": "Its own record lists a doubt.", "r²SCAN+rVV10": 3.88, "rev-vdW-DF2": 3.36, "RPBE": 1.92}, {"member": "9", "note": "Its own record lists a doubt. It counts from a form of the surface 0.16 eV below the prepared one.", "r²SCAN+rVV10": 2.21, "rev-vdW-DF2": 1.59, "RPBE": 0.05}], "agreement": {"margin": 0.03, "all methods but RPBE": {"on_each_member's_sign": {"agree": 3, "disagree": 0}, "on_each_pair's_order": {"agree": 3, "disagree": 0}}, "all methods": {"on_each_member's_sign": {"agree": 3, "disagree": 0}, "on_each_pair's_order": {"agree": 3, "disagree": 0}}, "rev-vdW-DF2 against r²SCAN+rVV10": {"on_each_member's_sign": {"agree": 3, "disagree": 0}, "on_each_pair's_order": {"agree": 3, "disagree": 0}, "mean_difference": -0.543, "mean_absolute_difference_as_percent_of_the_mean_size": 15.9, "mean_absolute_difference_in_changes_between_members_as_percent_of_their_mean_size": 6.7}, "RPBE against r²SCAN+rVV10": {"on_each_member's_sign": {"agree": 3, "disagree": 0}, "on_each_pair's_order": {"agree": 3, "disagree": 0}, "mean_difference": -1.98, "mean_absolute_difference_as_percent_of_the_mean_size": 58.0, "mean_absolute_difference_in_changes_between_members_as_percent_of_their_mean_size": 17.5}}}]}